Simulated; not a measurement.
{"formula": "Cs2MnNbSe4", "space_group": "Fddd", "property": "magnetic ground state among collinear orders", "method": {"name": "r²SCAN+rVV10", "program": "dft", "known_error": "On insulators without a U in our tests, it told rightly whether a magnet has a net moment or is an antiferromagnet in 124 of 135, missed measured ordered moments by 0.4 μB on average, and gave an order to 9 of 22 that really have none. Its competing phases and elements may have used any of our builds. Put on one zero, their energies agreed within 0.13 meV per atom in nine of ten, but about one magnetic run in fifty ended in another state."}, "notes": ["The moments are spins alone, and a site's is that within a sphere whose radius is about 0.4 of its atom's shortest bond.", "Without a U, the gap in r²SCAN+rVV10 of a compound with moments on an open d shell can be several times too narrow."], "caution": "Some of these results are doubtful; see the notes after them.", "structure": {"origin_choice": 2, "cell": {"a": 5.864, "b": 14.604, "c": 25.425}, "sites": [["Cs", "16g", 0.125, 0.125, 0.4468], ["Mn", "8a", 0.125, 0.125, 0.125], ["Nb", "8b", 0.125, 0.125, 0.625], ["Se", "32h", 0.116, 0.2771, 0.9302]], "relaxed_in": "r²SCAN+rVV10", "starting_structure": "a calculated one from the Alexandria database"}, "values": {"magnetic_order": "ferrimagnetic", "kind_of_order_is_decided_in_this_method": false, "net_moment_μB_per_formula_unit": 4.0, "magnetisation_T": 0.17, "site_moments_μB": {"Mn": 3.94, "Nb": -0.26}, "list_of_orders": [{"order": "spins opposed in none of the Mn–Mn pairs at 5.86 Å and half at 7.48 Å", "energy_meV_per_magnetic_atom": -0.2}, {"order": "parallel spins on Mn with Nb opposed", "energy_meV_per_magnetic_atom": 0}, {"order": "spins opposed in none of the Mn–Mn pairs at 5.86 Å and all at 7.48 Å", "energy_meV_per_magnetic_atom": 0.2}, {"order": "spins opposed in all of the Mn–Mn pairs at 5.86 Å and 3/4 at 7.48 Å", "energy_meV_per_magnetic_atom": 164}]}, "ground_state": {"method": "r²SCAN+rVV10", "program": "dft", "energy_above_hull_meV_per_atom": 72}, "notes_on_the_results": {"notes": ["By their coarse meshes of k-points, the list's energies can be several meV off.", "The magnetic order is undecided, since the lowest states are too close to rank with confidence. One of them has opposed spins and no net moment, and the values are for another.", "No state is clearly lower than this one, of those found from five collinear starts. The list's distances and energies, per Mn, are from rougher runs with fewer k-points, on the structure relaxed from parallel spins. With the full k-points, and relaxed only where that promised a gain, the best other state lies 0.2 meV per Mn lower. That is so slight that the state that parallel spins led to is shown by convention. The gap depends on the order: in r²SCAN+rVV10 and on the same k-points, another state, with opposed spins and no net moment, has a gap that is 0.08 eV wider. The list leaves out further states, from +164 up."]}}